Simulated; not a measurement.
{"formula": "Mg5TiZn6", "space_group": "Cmmm", "property": "electric field gradients and quadrupole couplings", "method": {"name": "r²SCAN", "program": "dft", "known_error": "In our tests on 74 crystals, 83 quadrupole couplings of various elements lay typically 10% from the measured ones, and within 25% four times in five, though small ones can be far off."}, "notes": ["The gradients are for atoms at rest. Vzz is the tensor's principal value of largest size. A coupling is the size of eQVzz/h, for the isotope's tabulated quadrupole moment Q (Stone, IAEA, INDC(NDS)-0833, 2021). A site's number counts its element's sites in the structure's order."], "caution": "Some of these results are doubtful; see the notes after them.", "values": {"sites": {"Mg1": {"Vzz_1e21_V_per_m2": -0.62, "asymmetry": 0.84, "isotope": "25Mg", "quadrupole_coupling_size_MHz": 2.99, "highest_NQR_line_MHz": 0.813}, "Mg2": {"Vzz_1e21_V_per_m2": 0.1, "asymmetry": 0.85, "isotope": "25Mg", "quadrupole_coupling_size_MHz": 0.464, "highest_NQR_line_MHz": 0.126}, "Mg3": {"Vzz_1e21_V_per_m2": -0.69, "asymmetry": 0.28, "isotope": "25Mg", "quadrupole_coupling_size_MHz": 3.32, "highest_NQR_line_MHz": 0.98}, "Ti": {"Vzz_1e21_V_per_m2": 1.64, "asymmetry": 0.78, "isotope": "49Ti", "quadrupole_coupling_size_MHz": 9.79, "highest_NQR_line_MHz": 1.96}, "Zn1": {"Vzz_1e21_V_per_m2": 2.72, "asymmetry": 0.66, "Vzz_axis": "along b", "isotope": "67Zn", "quadrupole_coupling_size_MHz": 8.02, "highest_NQR_line_MHz": 2.24}, "Zn2": {"Vzz_1e21_V_per_m2": -2.82, "asymmetry": 0.26, "Vzz_axis": "along its bonds to Mg and Ti", "isotope": "67Zn", "quadrupole_coupling_size_MHz": 8.32, "highest_NQR_line_MHz": 2.46}}}, "structure": {"cell": {"a": 4.485, "b": 13.635, "c": 6.608}, "sites": [["Mg", "2a", 0, 0, 0], ["Mg", "4i", 0, 0.3285, 0], ["Mg", "4j", 0, 0.336, 0.5], ["Ti", "2d", 0, 0, 0.5], ["Zn", "4l", 0, 0.5, 0.2515], ["Zn", "8n", 0, 0.1621, 0.2603]], "relaxed_in": "r²SCAN", "starting_structure": "a calculated one from the Alexandria database"}, "ground_state": {"method": "r²SCAN", "program": "dft", "energy_above_hull_meV_per_atom": 64, "magnetic_order": "none"}, "notes_on_the_results": {"notes": ["At Mg1, Mg2, Mg3 and Ti, a coarser mesh of k-points may change the gradient by up to a quarter, or by 0.04 × 10²¹ V/m² where it is small.", "Where the asymmetry is near 1, Vzz's sign and axis say little."]}, "run_times": {"this_property": ["r²SCAN single point with electric field gradients (12 atoms, 900 k-points): 16 s on 16 vCPUs (AMD EPYC).", "r²SCAN single point with electric field gradients (12 atoms, 432 k-points): 29 s on 4 vCPUs (AMD EPYC).", "Together these used 6.2 vCPU-minutes."]}}